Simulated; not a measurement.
{"property": "capture of carriers at a defect's level", "host": "monoclinic HfO₂", "formula": "HfO2", "space_group": "P2_1/c", "defect": "W on a site of Hf next to Zr on a site of Hf", "symbol": "W_Hf–Zr_Hf", "level": "(-1/-2)", "series": ["Capture at the levels of W_Hf–Zr_Hf in monoclinic HfO₂", "Capture at the (-1/-2) level of W_Hf in monoclinic HfO₂, alone and with a neighbouring defect", "Capture at the (-1/-2) level of Zr_Hf in monoclinic HfO₂, alone and with a neighbouring defect"], "method": "Every value is calculated by DFT, and not measured, in our plane-wave PAW DFT code. Each is under its method's name: the screened hybrid HSE06; DD-r²SCAN, which is r²SCAN with a share of 1/ε∞ = 0.22 of unscreened exact exchange; the middle-range hybrid HISS; or plain r²SCAN, whose gap is too narrow. The cell has 144 sites, on r²SCAN's lattice, with one mean-value k-point and smooth cutoffs centred on 510 eV (HSE06 and HISS) and 540 eV (DD-r²SCAN and r²SCAN). Each charge's start came from a search of many sites, shapes and spins in r²SCAN and HSE06, on an earlier build. HSE06 relaxed those starts. To find two states that a downhill path joins, one charge's structure is then given the other charge and relaxed. Each method relaxed both states at those spins, and followed each along the line through the minima, with closed shells kept unpolarised. Lower electronic states were searched for at both minima's structures, and not at the other points. The points take a looser SCF tolerance than the default, which moved a test's energy by under 0.2 meV. Where the carrier leaves its orbital on the defect, the difference of the two curves is extended as a straight line. Levels have Kumagai and Oba's correction (Phys. Rev. B 89, 195205), and count from that method's own band edges. The ions beyond the cell are added, as a second vibration that a point charge displaces, to the relaxation energies, Huang–Rhys factors, light, barriers and cross-sections. Cross-sections follow Alkauskas, Yan and Van de Walle (Phys. Rev. B 90, 075202), on each method's anharmonic curves. All take HSE06's electron–phonon coupling with the bands within 26 meV of the edge, uncorrected for the cell's charge, and a point charge's Sommerfeld factor at HSE06's harmonic mean mass. That analysis is by our own code. There is no spin–orbit coupling, dispersion term, vibrational entropy or narrowing of the gap by vibrations.", "lab_check": {"result": "This kind missed most of the marks that were set before it was compared with measurements. Only its levels passed. The figures are HSE06's, mostly for Si, Ge and GaN, and no gate oxide or silicon nitride was checked.", "levels": "Passed in HSE06 and DD-r²SCAN, and missed in the other two. 55 of 57 were found, and missed by 0.13 eV on average (10% of the gap), and by up to 0.67. DD-r²SCAN's missed by 0.13, HISS's by 0.18 and r²SCAN's by 0.28. Differences within a host missed by 0.14 eV, which is 90% of their mean size, though those over 0.2 eV had the right sign in 93% of pairs. The only three in oxides (Ga₂O₃ and ZnO) were all about 0.4 eV too shallow (34 to 71% of their depth). HSE06's gaps of GaN and AlN are 8% too narrow, and the other hybrids' 5 to 16% too wide. Oxides' gaps may be further off.", "relaxation_energies": "Missed. 20 were too large by 0.17 eV on average (53% of the measured mean), as an offset and not a factor, and the other hybrids' were larger still. In GaN about 0.07 eV of that comes from how the measured ones are defined. Changes within a host were good to 28%, and those over 0.1 eV had the right sign in 96% of pairs. Ten phonon energies were 37% too low, largely as they leave out the ions beyond the cell.", "light": "Missed. All 16 energies were too low, by 0.45 eV on average (17%; DD-r²SCAN's missed by 12% and HISS's by 11%) and by up to 1.3 in ZnO, though changes over 0.2 eV within a host all had the right sign. Ten widths in GaN were within 11% on average, but their order was unreliable.", "cross_sections": "Missed badly. 30 of 44 got a value. The 16 that release under three times their relaxation energy were off by a median factor of 10, and by up to 10⁵. The other 14 were off by a median factor of about 6,000, and by up to 10¹⁰ or more, nearly all too low, as were all 7 at attractive centres.", "barriers": "Missed. The cross-sections' own had a value for only 11, which missed by 0.02 eV on average, or as much as their size. Of the 16 classical barriers on the curves, 8 were under 0.1 eV, and the rest were 0.12 to 2.3 eV. So a high barrier or a small cross-section here doesn't show that the real capture is slow."}, "known_error": "A random sample, of 69 levels of 25 defects, was repeated in HSE06 in a cell about twice as large, at one k-point. In gaps over 2 eV the levels moved by 0.3% of the gap on average, the relaxation energies by 1.5% of their mean and the barriers by 5% of theirs. In narrower gaps those were 1.3%, 7% and 27%, the last mostly in a few cases. Cross-sections typically moved under twofold, but at worst by over 10⁵ (in Ge). By the later, fuller set of those repeats, about one in nine distances between the minima, and one in seven Huang–Rhys factors, moved by 10% or more. Searching 26 crossings in all coordinates changed their barriers by about 20% of their mean, and lowered 5 by over 0.1 eV. In a small cell, VASP's HSE06 repeated 172 sums of the two relaxation energies to 0.3% of their mean in the wider gaps, and to 0.5% in the narrower. In one more it ended in another electronic state, and was 55% higher. A barrier that rests on an extended curve is rough. Searching 61 defects again, with three times the random moves, found a lower state at 7 of their 183 stable charges (4%).", "definitions": "Q is the mass-weighted distance along the straight line from the higher charge's minimum (x = 0) to the lower's (x = 1). A charge's relaxation energy is its energy at the other's structure above its own minimum. Its phonon energy is from the cell's curvature along Q about that minimum, and its Huang–Rhys factor counts the phonons in its relaxation. A barrier on the curves is the least classical energy at which the two states meet, with the carrier at its band's edge. Tunnelling or a crossing off the line can make a real activation energy far lower, and a repulsive centre's field adds to it. Marcus's is (released − λ)²/4λ, for the mean relaxation energy λ, where the two are within twofold. A capture is inverted if it releases more than the final charge's relaxation energy. Light's energies are vertical ones, between the level and that band's edge. They're given where they lie in the gap and both charges keep the carrier on the defect, and don't show that it glows. A width is at half height, for a Gaussian. It takes one vibration along the line for all those in the cell, and so is narrower than they would give wherever soft and stiff ones both take part. A cross-section is for direct capture by many phonons alone, into one final structure, and is the coefficient over √(3kT/m), with the density-of-states mass. It leaves out capture through excited or hydrogen-like states, other vibrations, Auger capture and light, so a real one can be far larger. The carrier is taken to be in its band, though many oxides trap holes by themselves. A host's atom between the sites, with an empty site beside it, has sometimes just swung aside by about 1 Å, with its bonds whole. A small v is a vacancy.", "notes_with_values_in_HSE06_unless_they_name_another_method": ["In this host HSE06 traps a hole with no defect, about 0.11 eV from its band's edge. So a defect binds one only by as much as its level is deeper than that.", "Some of these results are doubtful; see the notes after them."], "band_gap_eV": {"HSE06": 5.72, "DD-r²SCAN": 6.58, "HISS": 6.58, "r²SCAN": 4.59}, "level_above_valence_band_eV": {"HSE06": 5.52, "DD-r²SCAN": 6.13, "HISS": 6.45, "r²SCAN": 4.65}, "distance_between_the_minima_u½Å": {"HSE06": 4.68, "DD-r²SCAN": 4.86, "HISS": 4.39, "r²SCAN": 4.36}, "longest_move_of_an_atom_Å": {"HSE06": 0.24, "DD-r²SCAN": 0.25, "HISS": 0.23, "r²SCAN": 0.21}, "part_of_each_relaxation_energy_from_ions_beyond_the_cell_eV": 0.28, "states": [{"charge": -1, "net_spin_μB": 1, "structure_in_HSE06": "One W lies on a 7-fold site of Hf, with 7 O at 2.04 to 2.22 Å. One Zr lies on a 7-fold site of Hf, with 7 O at 2.08 to 2.25 Å. Those two atoms are 3.31 Å apart.", "relaxation_energy_eV": {"HSE06": 1.11, "DD-r²SCAN": 1.17, "HISS": 1.17, "r²SCAN": 1.0}, "phonon_energy_meV": {"HSE06": 19, "DD-r²SCAN": 20, "HISS": 21, "r²SCAN": 19}, "Huang_Rhys_factor": {"HSE06": 46.0, "DD-r²SCAN": 48.0, "HISS": 45.0, "r²SCAN": 41.0}}, {"charge": -2, "net_spin_μB": 0, "structure_in_HSE06": "One W lies on a 7-fold site of Hf, with 7 O at 2.10 to 2.28 Å. One Zr lies on a 7-fold site of Hf, with 7 O at 2.11 to 2.33 Å. Those two atoms are 2.90 Å apart.", "relaxation_energy_eV": {"HSE06": 0.8, "DD-r²SCAN": 0.8, "HISS": 0.81, "r²SCAN": 0.68}, "phonon_energy_meV": {"HSE06": 19, "DD-r²SCAN": 19, "HISS": 19, "r²SCAN": 19}, "Huang_Rhys_factor": {"HSE06": 30.0, "DD-r²SCAN": 30.0, "HISS": 31.0, "r²SCAN": 24.0}}], "electron_capture": {"reaction": "W_Hf–Zr_Hf(-1) + e⁻ → W_Hf–Zr_Hf(-2)", "centre": "repulsive", "energy_released_eV": {"HSE06": 0.2, "DD-r²SCAN": 0.45, "HISS": 0.13, "r²SCAN": -0.06}, "barrier_on_the_curves_eV": {"DD-r²SCAN": 0.06}, "Marcus's_barrier_eV": {"HSE06": 0.15, "DD-r²SCAN": 0.07, "HISS": 0.19, "r²SCAN": 0.24}, "absorbed_light_that_frees_the_carrier_eV": {"HSE06": 1.3, "DD-r²SCAN": 1.62, "HISS": 1.3, "r²SCAN": 0.93}, "direct_multiphonon_cross_section_at_300_K_cm²": {"HSE06": 1e-19, "DD-r²SCAN": 6.4e-18, "HISS": 2.1e-20, "r²SCAN": 9.9e-22}, "its_range_among_the_hybrids_in_decades": 2.5, "in_HSE06": {"coupling_eV_per_u½Å": 0.0081, "coupling_taken_at": "W_Hf–Zr_Hf(-2)", "Sommerfeld_factor_at_300_K": 0.009, "coefficient_at_300_K_cm³_per_s": 9.5e-13, "cross_section_cm²": {"150 K": 8e-22, "450 K": 8e-19}, "its_activation_energy_near_300_K_eV": 0.15}}, "hole_capture": {"reaction": "W_Hf–Zr_Hf(-2) + h⁺ → W_Hf–Zr_Hf(-1)", "centre": "attractive", "energy_released_eV": {"HSE06": 5.52, "DD-r²SCAN": 6.13, "HISS": 6.45, "r²SCAN": 4.65}, "barrier_on_the_curves_eV": {"HSE06": "over 2.5", "DD-r²SCAN": "over 2.5", "HISS": "over 2.5", "r²SCAN": "over 2.5"}, "Marcus's_barrier_eV": {"HSE06": "over 2.5", "DD-r²SCAN": "over 2.5", "HISS": "over 2.5", "r²SCAN": "over 2.5"}, "emitted_light_eV": {"HSE06": 4.42, "DD-r²SCAN": 4.96, "HISS": 5.28, "r²SCAN": 3.65}, "its_width_at_0_K_eV": {"HSE06": 0.47, "DD-r²SCAN": 0.47, "HISS": 0.48, "r²SCAN": 0.46}, "doubts_on_the_cross_section": "In HSE06 the capture releases over three times its relaxation energy, where one vibration gives far too little, and other routes usually take over. An attractive centre often captures much faster through its hydrogen-like states.", "direct_multiphonon_cross_section_at_300_K_cm²": {"HSE06": "under 1e-24", "DD-r²SCAN": "under 1e-24", "HISS": "under 1e-24", "r²SCAN": "under 1e-24"}, "in_HSE06": {"coupling_eV_per_u½Å": 0.006, "coupling_taken_at": "W_Hf–Zr_Hf(-2)", "Sommerfeld_factor_at_300_K": 30.0}}, "agreement_between_methods": {"the_level_lies": {"in the gap's upper half": "HSE06, DD-r²SCAN and HISS", "outside the gap": "r²SCAN"}, "the_lower_barrier_on_the_curves_is": {"the electron's": "HSE06, DD-r²SCAN, HISS and r²SCAN"}, "the_electron's_capture_is": {"not inverted": "HSE06, DD-r²SCAN, HISS and r²SCAN"}, "the_hole's_capture_is": {"inverted": "HSE06, DD-r²SCAN, HISS and r²SCAN"}, "range_of_λ_among_the_hybrids_as_percent_of_its_mean": 4}, "atoms_in_HSE06": {"orbital_that_takes_the_carrier": "By Löwdin's projections at x = 0.5 and one k-point, which can make like atoms differ, it has 72% on W1 (mostly d) and 6% on Hf1 (mostly d), and 2% on the half of the atoms that is furthest from the defect.", "bonds_and_near_distances_that_change_most_Å_from_-1_to_-2": ["O2–Zr1 2.083 → 2.244", "O5–W1 2.111 → 2.234", "O8–W1 2.201 → 2.100", "O3–Zr1 2.093 → 2.184", "Hf2–O10 2.206 → 2.124", "O9–Zr1 2.179 → 2.255"], "columns": "atom | place at x = 0, in Å from the defect's middle | move to x = 1, in Å | moments at x = 0 and 1, in μB | Bader charges likewise", "nearest_atoms": ["W1 | 1.27 0.24 -1.04 | -0.15 -0.10 0.07 | 0.84 0.00 | 2.12 1.82", "Zr1 | -1.27 -0.24 1.04 | 0.17 0.03 -0.17 | -0.02 0.00 | 2.70 2.48", "O1 | 2.03 0.83 0.75 | -0.02 0.01 0.05 | 0.03 0.00 | -1.33 -1.34", "O2 | -2.48 -1.75 1.80 | 0.04 0.00 0.00 | 0.00 0.00 | -1.36 -1.35", "O3 | -3.06 0.82 0.81 | 0.05 0.04 -0.04 | 0.00 0.00 | -1.35 -1.35", "O4 | 3.04 -0.85 -0.85 | -0.07 -0.05 0.04 | 0.01 0.00 | -1.32 -1.32", "O5 | 2.55 1.71 -1.85 | -0.10 0.03 0.07 | 0.03 0.00 | -1.32 -1.33", "O6 | -0.37 1.36 -0.04 | 0.05 0.15 -0.02 | 0.01 0.00 | -1.39 -1.37", "O7 | -2.06 -0.91 -0.81 | -0.10 -0.12 0.05 | 0.01 0.00 | -1.35 -1.36", "O8 | 0.30 -1.40 0.07 | 0.12 -0.18 -0.05 | 0.02 0.00 | -1.38 -1.38", "O9 | -0.65 1.24 2.52 | 0.04 0.02 -0.01 | 0.00 0.00 | -1.40 -1.41", "O10 | 0.71 -1.28 -2.54 | 0.08 -0.04 -0.05 | 0.03 0.00 | -1.38 -1.39", "O11 | 0.20 1.22 -2.72 | -0.05 0.01 0.00 | 0.02 0.00 | -1.39 -1.39", "O12 | -0.15 -1.28 2.70 | 0.05 0.01 -0.02 | 0.00 0.00 | -1.41 -1.41", "Hf1 | -0.84 -2.37 -1.55 | 0.05 0.04 -0.01 | 0.01 0.00 | 2.76 2.69", "Hf2 | 1.78 -2.81 -3.72 | 0.00 0.00 -0.01 | 0.00 0.00 | 2.77 2.76"]}, "curves_in_HSE06": {"columns": "x | Q in u½Å | the cell's energy in eV above its own minimum, of W_Hf–Zr_Hf(-1) | of W_Hf–Zr_Hf(-2). Brackets mark a point that the curve leaves out, as one charge's electrons are changing their state there or before it, and a dash one that wasn't obtained.", "points": ["-1.35 | -6.30 | 2.610 | (3.465)", "-1.02 | -4.80 | 1.418 | (2.277)", "-0.71 | -3.34 | 0.633 | 1.463", "-0.41 | -1.92 | 0.189 | 0.940", "0.00 | 0.00 | 0.000 | 0.511", "0.25 | 1.17 | 0.054 | 0.329", "0.50 | 2.34 | 0.204 | 0.174", "0.75 | 3.51 | 0.451 | 0.052", "1.00 | 4.68 | 0.821 | 0.000", "1.43 | 6.71 | 1.883 | 0.236", "1.67 | 7.80 | 2.766 | 0.635", "1.94 | 9.07 | 4.154 | 1.437", "2.20 | 10.28 | 5.933 | 2.641"]}, "host_crystal": {"primitive_cell_Å": ["5.1136 0.0000 -0.0068", "0.0000 5.1816 0.0000", "-0.8647 0.0000 5.2237"], "supercell_matrix": [[-1, 2, -1], [1, 2, 1], [2, -1, -1]], "nearest_image_Å": 12.4, "means_over_directions_in_r²SCAN": {"optical_permittivity": 4.55, "static_permittivity": 17.6, "mean_longitudinal_optical_phonon_meV": 83}, "masses_of_one_band_and_valley_in_HSE06": {"electron": {"density_of_states": 1.6, "harmonic_mean": 1.3}, "hole": {"density_of_states": 3.1, "harmonic_mean": 2.7}}}, "notes_on_the_results": {"notes_with_values_in_HSE06_unless_they_name_another_method": ["This W_Hf–Zr_Hf(-1) lies 0.02 eV above the lowest that was found at that charge. The level between the two charges' lowest states is at 5.55 eV from the valence band's edge.", "W_Hf–Zr_Hf(-2) is never the lowest charge (a negative U), by at least 0.22 eV: -1 and -3 are equal at 5.33 eV from the valence band's edge.", "At the other charge's structure W_Hf–Zr_Hf(-2) has a lower electronic state than the one whose values are given: by 0.06 eV in HISS (net spin 2 μB) and 0.10 eV in r²SCAN (net spin 0 μB).", "In the search for starts this pair at -1 and -2 lay above its separated parts at every Fermi level, so there it isn't bound, and would last only while they can't move.", "In r²SCAN the level lies outside the gap, so one of the two charges would give up its carrier to a band."]}, "run_times": ["HSE06 relaxation and search for lower electronic states in our DFT code, 3 runs (144 atoms): 54 to 63 s each on one H100.", "HSE06 in our DFT code: both charges' relaxations, the points of both curves, and the searches for lower electronic states (144 atoms): 400 s on one H100.", "HSE06 relaxation of the perfect supercell, and band edges in the primitive cell, in our DFT code (144 atoms): 19 s on one H200.", "HSE06 electron–phonon couplings with the band edges in our DFT code (144 atoms): 76 s on one H100.", "DD-r²SCAN in our DFT code: both charges' relaxations, the points of both curves, and the searches for lower electronic states (144 atoms): 536 s on one H100.", "DD-r²SCAN relaxation of the perfect supercell, and band edges in the primitive cell, in our DFT code (144 atoms): 17 s on one H200.", "HISS in our DFT code: both charges' relaxations, the points of both curves, and the searches for lower electronic states (144 atoms): 514 s on one H100.", "HISS relaxation of the perfect supercell, and band edges in the primitive cell, in our DFT code (144 atoms): 49 s on one H200.", "r²SCAN in our DFT code: both charges' relaxations, the points of both curves, and the searches for lower electronic states (144 atoms): 1,647 s on 32 vCPUs (Intel Xeon 6975P-C).", "r²SCAN relaxation of the perfect supercell, and band edges in the primitive cell, in our DFT code (144 atoms): 20 s on 32 vCPUs (AMD EPYC)."]}